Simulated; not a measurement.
{"formula": "Nb2Se9", "space_group": "P-1", "property": "point defect", "of": {"defect": "Cl on Se's site", "site": ["Se", "2i", 0.2303, 0.4265, 0.0884]}, "method": {"name": "r²SCAN+rVV10 supercell at one k-point, searched from several starting structures in PBEsol, corrected for its size, and set against HSE06's band edges", "program": "VASP 6.6.1, with our DFT code for the band edges and the permittivity, and pydefect 0.10.1 for the correction", "known_error": "Twenty donors' levels were 0.15 eV from measured ones on average, but the seven deeper than 0.1 eV were 0.4 off and the worst 1.4; formation energies were 0.5 eV off for Schottky and Frenkel pairs, nearly all in halides, and a like calculation of neutral oxygen vacancies was 0.8 eV off."}, "notes": ["Only the nearest neighbours are listed, so longer bonds may be left out."], "caution": "Some of these results are doubtful; see the notes after them.", "structure": {"cell": {"a": 8.213, "b": 8.351, "c": 8.464, "alpha": 98.83, "beta": 94.66, "gamma": 91.96}, "sites": [["Nb", "2i", 0.0838, 0.1375, 0.1023], ["Nb", "2i", 0.4109, 0.4022, 0.3626], ["Se", "2i", 0.0515, 0.5936, 0.7793], ["Se", "2i", 0.0759, 0.8405, 0.1747], ["Se", "2i", 0.1089, 0.2878, 0.4146], ["Se", "2i", 0.1666, 0.0258, 0.8104], ["Se", "2i", 0.2303, 0.4265, 0.0884], ["Se", "2i", 0.311, 0.6824, 0.5046], ["Se", "2i", 0.4046, 0.0954, 0.1913], ["Se", "2i", 0.4646, 0.3039, 0.6445], ["Se", "2i", 0.4734, 0.6889, 0.917]], "relaxed_in": "r²SCAN+rVV10", "starting_structure": "a calculated one from the Materials Project"}, "values": {"host_band_gap_eV": 1.48, "stable_charges": [0, -1], "further_charges_may_be_stable": true, "transition_levels": [{"charges": "0/-1", "above_valence_band_eV": null, "below_conduction_band_eV": null}], "formation_energy_with_fermi_level_at_valence_band_top_eV": {"0": null, "-1": 0.94}, "formation_energy_with_fermi_level_in_mid_gap_eV": 0.21, "growth_for_these_energies": {"favours_the_defect": "most", "chemical_potentials_from_elements_at_0_K_eV": {"Cl": -1.34, "Se": 0.0}, "in_equilibrium_with": ["elemental Se", "solid Nb₃Se₁₀Cl₃ from the Materials Project"]}}, "ground_state": {"method": "r²SCAN+rVV10", "program": "our DFT code", "energy_above_hull_meV_per_atom": 0, "magnetic_order": "none"}, "notes_on_the_results": {"notes": ["Charges from +1 to −1 were calculated, in a supercell of 66 atoms whose images lie 11.9 Å apart. There, at one mean-value k-point, away from Γ, VASP relaxed ten defect structures with PBEsol, and then, with r²SCAN+rVV10, the best at each charge that the defect held. A relaxation stops, often at its first step in the second functional, once it is predicted to gain under 4 meV more in the first or 8 meV in the second, and that gain is counted. One that runs out of steps may have up to 50 meV left. The size correction (after Kumagai and Oba) uses a static permittivity of 7 to 22 by axis. Of three sites it is on the one that is lowest at a charge of +1, by 0.57 and 0.67 eV in PBEsol. Its other charges were started only there, and on another site its levels may differ. Of the nine sites that Se has, only three were calculated.", "Aligned by the mean electrostatic potential, HSE06's valence-band top lies 0.30 eV below r²SCAN+rVV10's, and its conduction-band bottom 0.30 eV above r²SCAN+rVV10's, whose gap is 0.89 eV with the supercell's settings. Unless it is said below, a deep level stays put while those edges move, so its depth changes by that edge's shift.", "The level (0/−1) isn't settled: at a charge of 0, no state was found that holds its hole, but with a calculated band mass of 2 free-electron masses that would be bound too tightly for a hydrogen-like model. It isn't known whether the defect can turn positive.", "At a charge of −1, it has 2 Nb at 2.65 Å and 2 Se at 3.18 Å, where Se had 2 Se at 2.66 Å and 2 Nb at 2.69 Å, and one Se atom has moved 0.8 Å away from the defect's site.", "These further numbers aren't settled. With a calculated band mass of 2 free-electron masses, a hydrogen-like model would bind the hole at a charge of 0 by roughly 0.21 eV, though it doesn't hold for so tight an orbit.", "By a count of its electrons it could be a donor, but no run at a positive charge gave a state that is counted. r²SCAN's valence band lies above HSE06's, and may cover a donor level. So any level near that band may be wrong, and a positive charge may be stable.", "These numbers aren't settled, and are only for information. With the Fermi level at the valence-band top, the formation energy came out at 0.73 eV or less at a charge of 0. A bound isn't a run's energy, but that of the next charge with a weakly bound carrier added.", "Cl₂ is taken as no richer than at 1000 K and 1 bar, and all else is at 0 K. With the Fermi level less than 0.53 eV below the conduction-band bottom its energy is below zero, so it would form until it had pushed the Fermi level back.", "The remaining notes are on the crystal's structure and ground state.", "At its size, the gap in r²SCAN+rVV10 is typically 20 to 40% too narrow, by our tests, and can be under half the real one."]}, "run_times": {"this_property": ["Our DFT code, r²SCAN single point, 2 runs (22 atoms): 9 s (3×3×3 k-mesh) and 18 s (80 k-points) on 16 vCPUs (AMD EPYC).", "Our DFT code, r²SCAN single point with band energies, 4 runs (22 atoms): from 10 s (36 k-points, bands at 4 k-points) to 52 s (48 k-points, bands at 151 k-points) on 16 vCPUs (AMD EPYC), summing to 1.9 min.", "Our DFT code, HSE06 single point with band energies (22 atoms, 24 k-points, bands at 3 k-points): 6.0 min on 32 vCPUs (AMD EPYC).", "Our DFT code, r²SCAN DFPT Γ-point phonons, permittivity and Born charges with their ground state (22 atoms, 48 k-points, further k-points of its own for the field's response): 6.9 min on 16 vCPUs (AMD EPYC).", "pydefect, finite-size charge corrections, 9 runs: 2 to 3 s each on 4 vCPUs (AMD EPYC), summing to 19 s.", "Its runs, timed or not, include those on the perfect crystal, and any on an element, but not those behind its hull of competing phases."]}}